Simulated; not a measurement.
{"material": "KTaO₃/AgTaO₃ on SrTiO₃(001)", "family": "junctions of perovskite oxides", "design": {"substrate": "SrTiO3", "face": "001", "first": "KTaO3", "second": "AgTaO3"}, "junction": "KTaO₃/AgTaO₃ on SrTiO₃(001)", "structure": "perovskite", "substrate": "SrTiO₃", "face": "(001)", "method": {"program": "dft", "version": "0.2.0 for most permittivities and relaxations of superlattices", "settings": "PAW at 520 eV. Each layer is relaxed in r²SCAN as a strained bulk crystal. Its band edges are those of a dielectric-dependent hybrid, which is PBE0 with its share of exact exchange set once to the inverse of the layer's electronic permittivity in r²SCAN. r²SCAN adds the shifts from a finer k-mesh and from spin–orbit coupling. The potentials at the atoms of an r²SCAN superlattice line up the two layers, whose middles are held while the interfaces relax, and the barriers are the mean of its two interfaces'."}, "check_against_measurements": {"summary": "The barrier for holes was compared with five measured junctions (Schafranek et al., 2011; Treske et al., 2015; Baniecki et al., 2017; Kim et al., 2019; Hoffmann et al., 2026), which are too few for a verdict. Two of the five are photoemission values that their authors think 0.3 and 0.4 eV too small, and two more junctions were left out since laboratories disagree. Its mean error was 0.58 eV in a value, more than the measured values' mean size of 0.34 eV, and 0.43 eV in a change between two junctions, which beats predicting no change (0.73 eV) only through one of the five. Two barriers calculated as 1.1 eV were measured as 0.16 and 0.30 eV, and one calculated as −0.54 eV as 0.15 eV. HSE06, which hadn't been chosen beforehand, did better on the same five, with 0.37 eV in a value and 0.16 eV in a change. The barrier for electrons did worse than predicting no change, with a mean error of 1.2 eV on six junctions, whose values were derived from valence offsets and gaps, or from tunnelling fits that their authors call underestimates (Kim et al., 2017 and 2019; Cho et al., 2021). Alloys and the gaps are unchecked.", "properties": {"barrier for holes": {"bar": "missed, with too few cases, an error in a change of 0.43 eV, against a bar of 0.35 and 0.73 for predicting no change, and an error in a value of 0.58 eV, against a bar of 0.17", "least_change_taken_as_resolved": "0.75 eV"}}, "failed": {"barrier for electrons": "an error in a change of 0.83 eV, against a bar of 0.13 and 0.27 for predicting no change"}}, "warnings": "An alloy is one small ordered cell, the interfaces are undoped, and the atoms don't vibrate. Whether a layer could be grown, or would relax its strain, separate or take another structure, is untested. Each bulk layer keeps a centre of inversion, so a ferroelectric is calculated unpolarised. The superlattice's free planes can polarise. In five junctions with a titanate, barring their moves in the plane changed the r²SCAN line-up by up to 0.05 eV. Relaxed in the DFT code's r²SCAN, eleven alloys' lattice constants lay from 0.1% below to 0.8% above the interpolated ones, so an alloy's strains can be out by that much. Two B cations in equal amounts are in rock-salt order, whose gap may be far from a random alloy's. The layers share an AO plane at one interface and a BO₂ plane at the other, and the barriers are the mean of the two. Those planes leave no charge even where the cations' valences differ, so any electron gas is left out.", "definitions": "The barrier for electrons is the second layer's conduction edge less the first's, and that for holes is the first's valence edge less the second's. Of the four methods, the last is the result, and the only one that the check against measurements speaks of. The substrate only sets the lattice in the plane. Strain is positive under tension, against a lattice that in an alloy is interpolated linearly between calculated ones.", "barriers_from_the_first_layer_into_the_second_eV": {"r²SCAN": {"electrons": 0.142, "holes": -0.519}, "HSE06": {"electrons": 0.171, "holes": -0.403}, "dielectric-dependent hybrid": {"electrons": 0.069, "holes": -0.658}, "that hybrid with spin–orbit coupling": {"electrons": 0.197, "holes": -0.766}}, "calculated_alignment": "staggered (type II)", "layers": [{"material": "KTaO₃", "is_an_ordered_model_of_an_alloy": false, "strains_along_the_cell_vectors_in_the_plane_percent": [-2.11, -2.11], "principal_strains_in_the_plane_percent": [-2.11, -2.11], "strain_along_the_growth_percent": 0.8, "mean_bonds_A": {"Ta–O": 1.972}, "mean_B_O_B_angles_degrees": {"in the plane": 179.8, "across the plane": 180.0}, "electronic_permittivity_r2scan": 4.86, "share_of_exact_exchange": 0.206, "orbitals_of_the_edges_r2scan": {"valence": {"O 2p": 0.999}, "conduction": {"Ta 5d": 1.0}}, "gap_eV": {"r²SCAN": 2.68, "HSE06": 3.64, "dielectric-dependent hybrid": 3.999, "that hybrid with spin–orbit coupling": 3.854}, "structure_before_relaxing_A": {"symbols": ["O", "O", "O", "O", "O", "O", "O", "O", "O", "O", "O", "O", "Ta", "Ta", "Ta", "Ta", "K", "K", "K", "K"], "cell": [[5.524, 0.0, 0.0], [0.0, 5.524, 0.0], [0.0, 0.0, 8.082705]], "positions": [[1.2429, 1.5191, -0.202078], [4.0049, 1.2429, 0.202078], [1.5191, 4.2811, -0.202078], [4.2811, 4.0049, 0.202078], [0.276186, 0.0, 2.020676], [2.485814, 2.762, 2.020676], [1.2429, 1.5191, 4.24343], [4.0049, 1.2429, 3.839274], [1.5191, 4.2811, 4.24343], [4.2811, 4.0049, 3.839274], [-0.276186, 0.0, 6.062029], [3.038186, 2.762, 6.062029], [0.0, 0.0, 0.0], [2.762, 2.762, 0.0], [0.0, 0.0, 4.041352], [2.762, 2.762, 4.041352], [2.762, 0.0, 2.020676], [0.0, 2.762, 2.020676], [2.762, 0.0, 6.062029], [0.0, 2.762, 6.062029]]}, "structure_after_relaxing_A": {"symbols": ["O", "O", "O", "O", "O", "O", "O", "O", "O", "O", "O", "O", "Ta", "Ta", "Ta", "Ta", "K", "K", "K", "K"], "cell": [[5.524, 0.0, 0.0], [0.0, 5.524, 0.0], [0.0, 0.0, 8.043456]], "positions": [[1.378832, 1.383162, 8.042561], [4.140832, 1.378838, 0.000896], [1.383168, 4.145162, 8.042561], [4.145168, 4.140838, 0.000896], [0.00083, 0.000186, 2.010864], [2.76117, 2.762186, 2.010864], [1.378832, 1.383162, 4.022624], [4.140832, 1.378838, 4.020832], [1.383168, 4.145162, 4.022624], [4.145168, 4.140838, 4.020832], [5.52317, -0.000186, 6.032592], [2.76283, 2.761814, 6.032592], [0.0, 0.0, -0.0], [2.762, 2.762, -0.0], [0.0, 0.0, 4.021728], [2.762, 2.762, 4.021728], [2.761977, -3e-06, 2.010864], [2.3e-05, 2.761997, 2.010864], [2.762023, 3e-06, 6.032592], [-2.3e-05, 2.762003, 6.032592]]}}, {"material": "AgTaO₃", "is_an_ordered_model_of_an_alloy": false, "strains_along_the_cell_vectors_in_the_plane_percent": [-0.54, -0.54], "principal_strains_in_the_plane_percent": [-0.54, -0.54], "strain_along_the_growth_percent": 0.44, "mean_bonds_A": {"Ta–O": 1.987}, "mean_B_O_B_angles_degrees": {"in the plane": 159.7, "across the plane": 163.9}, "electronic_permittivity_r2scan": 5.94, "share_of_exact_exchange": 0.168, "orbitals_of_the_edges_r2scan": {"valence": {"O 2p": 0.431, "Ag 4d": 0.563}, "conduction": {"Ta 5d": 1.0}}, "gap_eV": {"r²SCAN": 2.304, "HSE06": 3.408, "dielectric-dependent hybrid": 3.41, "that hybrid with spin–orbit coupling": 3.285}, "structure_before_relaxing_A": {"symbols": ["O", "O", "O", "O", "O", "O", "O", "O", "O", "O", "O", "O", "Ta", "Ta", "Ta", "Ta", "Ag", "Ag", "Ag", "Ag"], "cell": [[5.524, 0.0, 0.0], [0.0, 5.524, 0.0], [0.0, 0.0, 7.879565]], "positions": [[1.2429, 1.5191, -0.197003], [4.0049, 1.2429, 0.197003], [1.5191, 4.2811, -0.197003], [4.2811, 4.0049, 0.197003], [0.276181, 0.0, 1.969891], [2.485819, 2.762, 1.969891], [1.5191, 1.2429, 4.136785], [4.2811, 1.5191, 3.74278], [1.2429, 4.0049, 4.136785], [4.0049, 4.2811, 3.74278], [-0.276181, 0.0, 5.909673], [3.038181, 2.762, 5.909673], [0.0, 0.0, 0.0], [2.762, 2.762, 0.0], [0.0, 0.0, 3.939782], [2.762, 2.762, 3.939782], [2.762, 0.0, 1.969891], [0.0, 2.762, 1.969891], [2.762, 0.0, 5.909673], [0.0, 2.762, 5.909673]]}, "structure_after_relaxing_A": {"symbols": ["O", "O", "O", "O", "O", "O", "O", "O", "O", "O", "O", "O", "Ta", "Ta", "Ta", "Ta", "Ag", "Ag", "Ag", "Ag"], "cell": [[5.524, 0.0, 0.0], [0.0, 5.524, 0.0], [0.0, 0.136939, 7.888269]], "positions": [[1.178247, 1.719462, 7.688302], [3.940247, 1.179477, 0.199967], [1.583753, 4.481462, 7.688302], [4.345753, 3.941477, 0.199967], [0.27963, 0.034235, 1.972067], [2.48237, 2.796235, 1.972067], [1.583753, 1.247947, 4.144102], [4.345753, 1.650993, 3.744168], [1.178247, 4.009947, 4.144102], [3.940247, 4.412993, 3.744168], [5.24437, 0.102704, 5.916202], [3.04163, 2.864704, 5.916202], [0.0, 0.0, 0.0], [2.762, 2.762, 0.0], [0.0, 0.06847, 3.944135], [2.762, 2.83047, 3.944135], [2.748372, 0.034235, 1.972067], [0.013628, 2.796235, 1.972067], [2.775628, 0.102704, 5.916202], [-0.013628, 2.864704, 5.916202]]}}], "superlattice": {"thicknesses_A": {"AgTaO₃": 21.7, "KTaO₃": 26.1}, "atoms_held": [1, 3, 6, 8, 11, 14, 17, 20, 23, 26, 29, 31, 34, 36, 39, 42, 45, 48, 51, 53, 56, 59, 63, 66, 70, 73, 76, 79, 82, 85, 89, 92, 95, 98, 102, 105, 108, 111, 115, 118], "structure_before_relaxing_A": {"symbols": ["O", "O", "O", "O", "O", "O", "O", "O", "O", "O", "O", "O", "O", "O", "O", "O", "O", "O", "O", "O", "O", "O", "O", "O", "O", "O", "O", "O", "O", "O", "O", "O", "O", "Ta", "Ta", "Ta", "Ta", "Ta", "Ta", "Ta", "Ta", "Ta", "Ta", "Ta", "Ag", "Ag", "Ag", "Ag", "Ag", "Ag", "Ag", "Ag", "Ag", "Ag", "Ag", "O", "O", "O", "O", "O", "O", "O", "O", "O", "O", "O", "O", "O", "O", "O", "O", "O", "O", "O", "O", "O", "O", "O", "O", "O", "O", "O", "O", "O", "O", "O", "O", "O", "O", "O", "O", "O", "O", "O", "Ta", "Ta", "Ta", "Ta", "Ta", "Ta", "Ta", "Ta", "Ta", "Ta", "Ta", "Ta", "Ta", "K", "K", "K", "K", "K", "K", "K", "K", "K", "K", "K", "K", "K"], "cell": [[5.524, 0.0, 0.0], [0.0, 5.524, 0.0], [0.0, 0.376582, 47.833972]], "positions": [[1.178247, 1.959105, 47.634005], [1.178247, 1.719462, 7.688302], [1.178247, 1.856401, 15.576571], [3.940247, 1.316416, 8.088236], [3.940247, 1.453355, 15.976505], [1.583753, 4.721105, 47.634005], [1.583753, 4.481462, 7.688302], [1.583753, 4.618401, 15.576571], [4.345753, 4.078416, 8.088236], [4.345753, 4.215355, 15.976505], [0.27963, 0.034235, 1.972067], [0.27963, 0.171174, 9.860336], [0.27963, 0.308113, 17.748605], [2.48237, 2.796235, 1.972067], [2.48237, 2.933174, 9.860336], [2.48237, 3.070113, 17.748605], [1.583753, 1.247947, 4.144102], [1.583753, 1.384886, 12.032371], [1.583753, 1.521825, 19.92064], [4.345753, 1.650993, 3.744168], [4.345753, 1.787932, 11.632437], [4.345753, 1.924871, 19.520706], [1.178247, 4.009947, 4.144102], [1.178247, 4.146886, 12.032371], [1.178247, 4.283825, 19.92064], [3.940247, 4.412993, 3.744168], [3.940247, 4.549932, 11.632437], [3.940247, 4.686871, 19.520706], [5.24437, 0.102704, 5.916202], [5.24437, 0.239643, 13.804471], [3.04163, 2.864704, 5.916202], [3.04163, 3.001643, 13.804471], [3.04163, 3.138582, 21.69274], [0.0, -0.0, -0.0], [0.0, 0.136939, 7.888269], [0.0, 0.273878, 15.776538], [2.762, 2.898939, 7.888269], [2.762, 3.035878, 15.776538], [0.0, 0.06847, 3.944135], [0.0, 0.205409, 11.832404], [0.0, 0.342348, 19.720673], [2.762, 2.83047, 3.944135], [2.762, 2.967409, 11.832404], [2.762, 3.104348, 19.720673], [2.748372, 0.034235, 1.972067], [2.748372, 0.171174, 9.860336], [2.748372, 0.308113, 17.748605], [0.013628, 2.796235, 1.972067], [0.013628, 2.933174, 9.860336], [0.013628, 3.070113, 17.748605], [2.775628, 0.102704, 5.916202], [2.775628, 0.239643, 13.804471], [5.510372, 2.864704, 5.916202], [5.510372, 3.001643, 13.804471], [5.510372, 3.138582, 21.69274], [1.378832, 1.759744, 23.702709], [1.378832, 1.759744, 31.746165], [1.378832, 1.759744, 39.789621], [4.140832, 1.75542, 23.7045], [4.140832, 1.75542, 31.747956], [4.140832, 1.75542, 39.791412], [4.140832, 1.378838, 0.000896], [1.383168, 4.521744, 23.702709], [1.383168, 4.521744, 31.746165], [1.383168, 4.521744, 39.789621], [4.145168, 4.51742, 23.7045], [4.145168, 4.51742, 31.747956], [4.145168, 4.51742, 39.791412], [4.145168, 4.140838, 0.000896], [0.00083, 0.376768, 25.714468], [0.00083, 0.376768, 33.757924], [0.00083, 0.376768, 41.80138], [2.76117, 3.138768, 25.714468], [2.76117, 3.138768, 33.757924], [2.76117, 3.138768, 41.80138], [1.378832, 1.759744, 27.726228], [1.378832, 1.759744, 35.769684], [1.378832, 1.759744, 43.81314], [4.140832, 1.75542, 27.724436], [4.140832, 1.75542, 35.767892], [4.140832, 1.75542, 43.811348], [1.383168, 4.521744, 27.726228], [1.383168, 4.521744, 35.769684], [1.383168, 4.521744, 43.81314], [4.145168, 4.51742, 27.724436], [4.145168, 4.51742, 35.767892], [4.145168, 4.51742, 43.811348], [5.52317, 0.376396, 21.69274], [5.52317, 0.376396, 29.736196], [5.52317, 0.376396, 37.779652], [5.52317, 0.376396, 45.823108], [2.76283, 3.138396, 29.736196], [2.76283, 3.138396, 37.779652], [2.76283, 3.138396, 45.823108], [0.0, 0.376582, 23.703604], [0.0, 0.376582, 31.74706], [0.0, 0.376582, 39.790516], [2.762, 3.138582, 23.703604], [2.762, 3.138582, 31.74706], [2.762, 3.138582, 39.790516], [2.762, 2.762, -0.0], [0.0, 0.376582, 27.725332], [0.0, 0.376582, 35.768788], [0.0, 0.376582, 43.812244], [2.762, 3.138582, 27.725332], [2.762, 3.138582, 35.768788], [2.762, 3.138582, 43.812244], [2.761977, 0.376579, 25.714468], [2.761977, 0.376579, 33.757924], [2.761977, 0.376579, 41.80138], [2.3e-05, 3.138579, 25.714468], [2.3e-05, 3.138579, 33.757924], [2.3e-05, 3.138579, 41.80138], [2.762023, 0.376585, 21.69274], [2.762023, 0.376585, 29.736196], [2.762023, 0.376585, 37.779652], [2.762023, 0.376585, 45.823108], [5.523977, 3.138585, 29.736196], [5.523977, 3.138585, 37.779652], [5.523977, 3.138585, 45.823108]]}, "structure_after_relaxing_A": {"symbols": ["O", "O", "O", "O", "O", "O", "O", "O", "O", "O", "O", "O", "O", "O", "O", "O", "O", "O", "O", "O", "O", "O", "O", "O", "O", "O", "O", "O", "O", "O", "O", "O", "O", "Ta", "Ta", "Ta", "Ta", "Ta", "Ta", "Ta", "Ta", "Ta", "Ta", "Ta", "Ag", "Ag", "Ag", "Ag", "Ag", "Ag", "Ag", "Ag", "Ag", "Ag", "Ag", "O", "O", "O", "O", "O", "O", "O", "O", "O", "O", "O", "O", "O", "O", "O", "O", "O", "O", "O", "O", "O", "O", "O", "O", "O", "O", "O", "O", "O", "O", "O", "O", "O", "O", "O", "O", "O", "O", "O", "Ta", "Ta", "Ta", "Ta", "Ta", "Ta", "Ta", "Ta", "Ta", "Ta", "Ta", "Ta", "Ta", "K", "K", "K", "K", "K", "K", "K", "K", "K", "K", "K", "K", "K"], "cell": [[5.524, 0.0, 0.0], [0.0, 5.524, 0.0], [0.0, 0.376582, 47.833972]], "positions": [[1.265967, 1.875067, 47.729713], [1.178247, 1.719462, 7.688302], [1.168653, 1.866624, 15.610649], [3.940247, 1.316416, 8.088236], [3.923289, 1.439085, 15.976623], [1.494809, 4.637112, 47.729704], [1.583753, 4.481462, 7.688302], [1.593304, 4.630324, 15.577339], [4.345753, 4.078416, 8.088236], [4.369084, 4.193293, 15.944059], [0.196708, 0.016432, 1.974079], [0.27963, 0.171174, 9.860336], [0.224661, 0.275323, 17.746671], [2.564177, 2.778735, 1.974118], [2.48237, 2.933174, 9.860336], [2.534126, 3.134407, 17.743881], [1.598496, 1.231944, 4.110908], [1.583753, 1.384886, 12.032371], [1.563333, 1.541315, 19.768034], [4.375729, 1.6797, 3.771101], [4.345753, 1.787932, 11.632437], [4.321066, 1.908456, 19.614037], [1.162872, 3.993955, 4.111058], [1.178247, 4.146886, 12.032371], [1.173746, 4.2864, 19.92859], [3.90957, 4.441746, 3.771289], [3.940247, 4.549932, 11.632437], [3.939811, 4.687632, 19.60638], [5.255518, 0.096077, 5.918254], [5.24437, 0.239643, 13.804471], [3.030155, 2.857944, 5.918194], [3.04163, 3.001643, 13.804471], [2.895736, 3.09226, 21.714142], [0.010385, 0.020532, -0.006361], [0.0, 0.136939, 7.888269], [-0.004034, 0.269343, 15.77376], [2.762, 2.898939, 7.888269], [2.76548, 3.038939, 15.77448], [-0.005596, 0.07209, 3.946386], [0.0, 0.205409, 11.832404], [0.004169, 0.33157, 19.720262], [2.767042, 2.834132, 3.946367], [2.762, 2.967409, 11.832404], [2.745772, 3.09799, 19.721117], [2.753541, 0.053389, 1.946322], [2.748372, 0.171174, 9.860336], [2.748362, 0.301329, 17.753827], [0.007316, 2.815322, 1.945969], [0.013628, 2.933174, 9.860336], [0.003077, 3.055894, 17.769316], [2.770334, 0.103857, 5.914161], [2.775628, 0.239643, 13.804471], [5.515235, 2.865838, 5.91419], [5.510372, 3.001643, 13.804471], [5.505779, 3.094071, 21.74122], [1.373389, 1.75151, 23.690752], [1.378832, 1.759744, 31.746165], [1.380763, 1.760742, 39.784326], [4.126695, 1.724203, 23.785258], [4.140832, 1.75542, 31.747956], [4.142849, 1.760549, 39.792192], [4.012156, 1.252637, 0.068645], [1.380145, 4.500699, 23.66469], [1.383168, 4.521744, 31.746165], [1.38108, 4.522766, 39.784313], [4.142843, 4.505699, 23.748348], [4.145168, 4.51742, 31.747956], [4.142994, 4.522523, 39.792187], [4.272519, 4.014593, 0.068386], [0.032257, 0.35679, 25.722677], [0.00083, 0.376768, 33.757924], [0.011358, 0.382298, 41.797292], [2.740215, 3.137077, 25.722566], [2.76117, 3.138768, 33.757924], [2.750245, 3.144321, 41.797288], [1.384205, 1.74936, 27.737372], [1.378832, 1.759744, 35.769684], [1.386065, 1.761407, 43.823825], [4.146175, 1.749999, 27.717881], [4.140832, 1.75542, 35.767892], [4.148989, 1.772969, 43.78436], [1.383293, 4.511106, 27.744845], [1.383168, 4.521744, 35.769684], [1.375244, 4.523394, 43.823875], [4.145555, 4.511867, 27.723918], [4.145168, 4.51742, 35.767892], [4.136315, 4.534986, 43.784445], [5.446747, 0.414292, 21.715426], [5.520553, 0.374008, 29.739336], [5.52317, 0.376396, 37.779652], [5.470702, 0.38429, 45.816282], [2.768721, 3.132892, 29.739189], [2.76283, 3.138396, 37.779652], [2.814331, 3.146208, 45.816287], [-0.000313, 0.358565, 23.712602], [0.0, 0.376582, 31.74706], [0.000616, 0.379683, 39.788211], [2.773978, 3.115533, 23.714543], [2.762, 3.138582, 31.74706], [2.761132, 3.141683, 39.78821], [2.750277, 2.782566, -0.006348], [0.003689, 0.367591, 27.73003], [0.0, 0.376582, 35.768788], [-0.003256, 0.387783, 43.806191], [2.762628, 3.130627, 27.730934], [2.762, 3.138582, 35.768788], [2.764585, 3.149778, 43.806185], [2.764449, 0.362796, 25.727613], [2.761977, 0.376579, 33.757924], [2.761697, 0.383292, 41.795823], [0.00292, 3.125306, 25.720604], [2.3e-05, 3.138579, 33.757924], [-0.000141, 3.145297, 41.795817], [2.757941, 0.334428, 21.745288], [2.763561, 0.372554, 29.739353], [2.762023, 0.376585, 37.779652], [2.760945, 0.396461, 45.798665], [5.525026, 3.134357, 29.739103], [5.523977, 3.138585, 37.779652], [5.524105, 3.158429, 45.79877]]}}, "run_times": ["r²SCAN relaxation of a strained layer in the DFT code, 4 runs (20 atoms): 23 to 57 s each on 16 vCPUs (AMD EPYC, Intel Xeon).", "r²SCAN bands and permittivity of a strained layer in the DFT code, 2 runs (20 atoms): 101 to 121 s each on 16 vCPUs (Intel Xeon).", "r²SCAN, HSE06, dielectric-dependent hybrid and spin–orbit levels of a strained layer in the DFT code, 2 runs (20 atoms): 78 to 190 s each on 16 vCPUs (AMD EPYC, Intel Xeon).", "r²SCAN relaxation of the superlattice (120 atoms): 257 s on 16 vCPUs (Intel Xeon)."]}